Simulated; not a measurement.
{"formula": "Na2Mg(SO4)2·16H2O", "space_group": "P-1", "property": "orbital make-up of the electronic states", "method": {"name": "r²SCAN+rVV10, with Löwdin's projections of the states", "program": "our DFT code", "known_error": "In our tests on 61 crystals, our DFT code and VASP agreed within 0.05 eV on a centre and 1 point on a share nine times in ten, but another choice of orbitals often changes a share by 10 to 60% of itself, and typically moves a centre by 0.1 eV, or by 0.3 for an early metal's d and 0.7 for a metal's p."}, "notes": ["Our DFT code projects the states on free atoms' orbitals, made orthogonal by Löwdin's method, and our own script averages over energy, so counts and shares are approximate.", "A shell's centre is the mean energy of the middle 80% of its filled states, over all its element's atoms, and its marks are the means around their 10% and 90% points. Its count includes its share of the bonds, so a formally empty shell has one too.", "What a shell has below the lowest energy that is counted, as in the 2s bands of N, O and F, is left out, so its count can be short.", "Energies are from the valence-band top, and states are counted down to −12 eV. A shell may have gaps between its marks, so its centre is a mean and needn't be a level. Weight in a distant band can pull a mark far out, and the centre too.", "The shares of the highest filled and the lowest empty state are means over any states that are degenerate with them. Those within 0.3 eV can differ, since a flatter band nearby can outweigh that state.", "The remaining notes are on the crystal's structure and ground state.", "The gap in r²SCAN+rVV10 is typically 20 to 30% too narrow, by our tests."], "caution": "Some of these results are doubtful; see the notes after them.", "values": {"filled_shells": {"H 1s": {"electrons_per_atom": 0.4, "centre_eV": -6.1, "lower_mark_eV": -7.2, "upper_mark_eV": -3.3}, "S 3p": {"electrons_per_atom": 1.2, "centre_eV": -5.6, "lower_mark_eV": -7.0, "upper_mark_eV": -3.4}, "O 2p": {"electrons_per_atom": 5.0, "centre_eV": -2.71, "lower_mark_eV": -6.6, "upper_mark_eV": -0.2}}, "shares_within_0.3_eV_of_the_valence_band_top_percent": {"O 2p": 99, "the rest": 1}, "shares_within_0.3_eV_of_the_conduction_band_bottom_percent": {"H 1s": 41, "O 2p": 3, "the rest": 56}, "shares_of_the_highest_filled_state_percent": {"O 2p": 99, "the rest": 1}, "shares_of_the_lowest_empty_state_percent": {"H 1s": 41, "O 2p": 2, "the rest": 57}}, "structure": {"cell": {"a": 6.492, "b": 6.547, "c": 14.309, "alpha": 87.62, "beta": 79.43, "gamma": 65.73}, "sites": [["Na", "2i", 0.2503, 0.9476, 0.5494], ["Mg", "1a", 0, 0, 0], ["H", "2i", 0.0825, 0.9651, 0.8065], ["H", "2i", 0.144, 0.0712, 0.1662], ["H", "2i", 0.1736, 0.1979, 0.7229], ["H", "2i", 0.1841, 0.576, 0.667], ["H", "2i", 0.2055, 0.762, 0.3691], ["H", "2i", 0.1846, 0.5485, 0.9694], ["H", "2i", 0.1993, 0.5959, 0.0732], ["H", "2i", 0.2033, 0.997, 0.3492], ["H", "2i", 0.214, 0.422, 0.8344], ["H", "2i", 0.3223, 0.3722, 0.5401], ["H", "2i", 0.2878, 0.3315, 0.4399], ["H", "2i", 0.356, 0.0964, 0.9204], ["H", "2i", 0.4052, 0.9926, 0.7275], ["H", "2i", 0.4303, 0.5674, 0.642], ["H", "2i", 0.443, 0.8333, 0.9148], ["H", "2i", 0.4486, 0.4203, 0.85], ["S", "2i", 0.2387, 0.3927, 0.2449], ["O", "2i", 0.0116, 0.4883, 0.7543], ["O", "2i", 0.0253, 0.0533, 0.1394], ["O", "2i", 0.1179, 0.6632, 0.0213], ["O", "2i", 0.1603, 0.9086, 0.3992], ["O", "2i", 0.2538, 0.0359, 0.7109], ["O", "2i", 0.296, 0.5911, 0.6144], ["O", "2i", 0.3003, 0.1484, 0.2512], ["O", "2i", 0.2961, 0.4754, 0.3271], ["O", "2i", 0.3267, 0.9697, 0.9481], ["O", "2i", 0.3318, 0.254, 0.4972], ["O", "2i", 0.3346, 0.3594, 0.8723], ["O", "2i", 0.3688, 0.4343, 0.1552]], "relaxed_in": "r²SCAN+rVV10", "starting_structure": "a measured one from the Crystallography Open Database"}, "ground_state": {"method": "r²SCAN+rVV10", "program": "our DFT code", "energy_above_hull_meV_per_atom": 3, "magnetic_order": "none"}, "notes_on_the_results": {"notes": ["The rest of the states lies in shells that aren't named, such as most elements' outer s, or in no orbital, as between the atoms. At the conduction-band bottom it is so large that the named shells are a poor description. Most metals' empty p shells aren't projected on, so their neighbours' counts and shares take in part of that weight."]}, "run_times": {"this_property": ["Our DFT code, r²SCAN+rVV10 single point with density of states (61 atoms, 75 k-points, 400-point k-mesh for the density of states): 2.2 min on 16 vCPUs (AMD EPYC)."]}}